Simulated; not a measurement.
{"formula": "Co2FeSi", "space_group": "Fm-3m", "property": "a structure, formation energy and energy above competing phases from up to four learned potentials", "method": {"name": "a look by learned potentials, starting from the crystal as relaxed in r²SCAN", "program": "UPET 0.3.1; MACE 0.3.16; ASE 3.30", "run_in": "the learned potential PET-OMATPES", "as_run": ["Learned potentials relaxed the crystal again, with its symmetry kept, so the structure and all values here come from their relaxations and not from DFT's. They give no moments and no gap. This is PET-OMATPES's structure."], "in_general": "Up to four learned potentials, and not DFT, relax the crystal, its elements and its likeliest competing phases: PET-MAD 1.6 and PET-OMATPES, which learned r²SCAN, and PET-OMat and MACE-MPA-0, which learned PBE. The first that suits it gives the values. None has dispersion or tells magnetic orders apart. For nine in ten dense, nonmagnetic crystals, volume was within 1% of r²SCAN's, and energy above competing phases within 25 meV per atom. ASE relaxes each structure, and our own scripts compare their energies. A gas is taken as a solid, with a fixed correction to r²SCAN's gas in the potentials that learned that functional."}, "notes": ["potential | learned from | space group | volume (Å³ per atom) | formation energy (eV per atom) | height above the lowest mixture (meV per atom)", "Fixed settings of the potentials' relaxations of a crystal and its competing phases, unless a run says otherwise: BFGS moves the atoms and the cell together, in steps of up to 0.15 Å, until the forces are under 0.003 eV/Å or ten energies in a row lie within 0.04 meV per atom. It stops after 300 steps, or fewer in a cell of over 20 atoms, and has then settled only if its energy moved by under 2 meV per atom in the last fifth of those steps."], "caution": "Some of these results are doubtful; see the notes after them.", "structure": {"cell": {"a": 5.6}, "sites": [["Co", "8c", 0.25, 0.25, 0.25], ["Fe", "4a", 0, 0, 0], ["Si", "4b", 0.5, 0.5, 0.5]], "relaxed_in": "r²SCAN", "starting_structure": "a calculated one from the Materials Project"}, "values": {"volume_in_a_learned_potential_at_its_own_relaxed_structure_in_Å³_per_atom": 10.97, "formation_energy_in_a_learned_potential_at_its_own_relaxed_structures_in_eV_per_atom": -0.429, "energy_above_competing_phases_in_a_learned_potential_at_its_own_relaxed_structures_in_meV_per_atom": -46}, "notes_on_the_results": {"notes": ["Learned potentials relaxed the crystal again, with its symmetry kept, so the structure and all values here come from their relaxations and not from DFT's. They give no moments and no gap. This is PET-OMATPES's structure.", "Relaxed Co₂FeSi: space group Fm-3m, 4 atoms in the primitive cell, 10.97 Å³ per atom, 7.63 g/cm³", "{\"group\": \"Fm-3m\", \"cell\": {\"a\": 5.599}, \"sites\": [[\"Co\", \"8c\", 0.25, 0.25, 0.25], [\"Fe\", \"4a\", 0, 0, 0], [\"Si\", \"4b\", 0.5, 0.5, 0.5]]}", "Neighbours: Co has 4 Fe at 2.42 Å, 4 Si at 2.42 Å and 6 Co at 2.80 Å. Fe has 8 Co at 2.42 Å and 6 Si at 2.80 Å. Si has 8 Co at 2.42 Å and 6 Fe at 2.80 Å. The shortest Fe–Fe distance is 3.96 Å and Si–Si 3.96 Å.", "PET-OMATPES | r²SCAN | Fm-3m | 10.97 | −0.429 | −46", "PET-OMat | PBE | Fm-3m | 11.08 | −0.367 | −2", "MACE-MPA-0 | PBE | Fm-3m | 11.06 | −0.352 | 0", "Each potential's energies are on its own scale. It relaxed the elements too, and the listed phases that were likeliest to compete: 9 compounds of other formulas. In PET-OMATPES the energy above these competing phases is −46 meV per atom, which is the height above the mixture.", "PET-MAD is left out, since it learned from calculations without spin. Given the above, the following numbers count as no result, and can be far off. PET-MAD gave a volume of 10.19 Å³ per atom, a formation energy of −0.279 eV per atom and a height of 213 meV per atom above the lowest mixture.", "In PET-OMATPES, the lowest mixture is 60% Fe₄Co₅Si₃ (from our own calculations, space group Imm2) and 40% FeCo₅Si₂ (from our own calculations, space group P4/mmm), by atoms. In PET-OMat, it is 75% Fe₄Co₅Si₃ (from our own calculations, space group Imm2), 17% Co₅Si₃ (structure by analogy, space group Pbam) and 8% elemental Co (space group P6_3/mmc), by atoms. In MACE-MPA-0, it is 50% Fe₄Co₅Si₃ (from our own calculations, space group Imm2), 33% Co₅Si₃ (structure by analogy, space group Pbam) and 17% FeCo (from the Materials Project, space group Pm-3m), by atoms. In PET-MAD, it is 46% Fe₄Co₅Si₃ (from our own calculations, space group Imm2), 31% Co₅Si₃ (structure by analogy, space group Pbam) and 23% Fe₅Co₆Si (from Alexandria, space group Immm), by atoms.", "In our tests against r²SCAN, PET-OMATPES's formation energies were typically 0.1 eV too high for each Fe (with a scatter of 0.15) and 0.1 eV too low for each Co (with a scatter of 0.1).", "Relaxing the crystal took 2 steps in PET-OMATPES (from PET-OMat's result), 2 steps in PET-OMat and 2 steps in MACE-MPA-0."], "on_the_method": {"caveats": ["In our tests against r²SCAN, PET-OMATPES's formation energies were typically 0.1 eV too high for each Fe (with a scatter of 0.15) and 0.1 eV too low for each Co (with a scatter of 0.1)."]}}, "run_times": {"this_calculation": ["The learned potentials MACE-MPA-0, PET-MAD, PET-OMat and PET-OMATPES, relaxation in each, 15 runs: from 15 s (2 atoms) to 43 s (12 atoms) on 4 vCPUs (AMD EPYC), summing to 6.4 min."]}}